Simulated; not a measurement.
{"formula": "BaAl2O4", "space_group": "P6_322", "property": "core-level shift in X-ray photoemission", "of": {"line": "O 1s", "reference": "IrO₂, in space group 136"}, "method": {"name": "r²SCAN without spin–orbit coupling, with a core electron taken out of one atom in a supercell of 42 atoms, and the valence electrons relaxed (ΔSCF). Our own script subtracts the reference crystal's result", "program": "VASP 6.6.1, with our DFT code and pydefect 0.10.1 for a charged supercell's images", "known_error": "In our tests on 16 lines of oxides with a gap, 11 shifts were 0.4 to 1.5 eV above the measured ones, by 1.1 on average, and the others, which were Ti's and those of the narrow-gap Bi₂O₂Se, were up to 0.8 below them."}, "notes": ["The hole leaves the supercell charged. The screening part includes a correction of +0.84 eV for its periodic images, with the electrons' permittivity of 2.8 to 2.9 that our DFT code gives in r²SCAN.", "Counted from the valence band's top, as the known error's measurements of such crystals are too, a shift tells as much of that top as of the atom's charge. Counted from the Fermi level, as most spectra are, the line would lie higher by up to that top's real distance from the conduction band. The top is r²SCAN's, whose error differs between kinds of state, so a small shift between two crystals with unlike tops may be the functional's.", "The sites of O are numbered as the structure lists them, and a value without a site is the mean over its atoms.", "A positive shift is a higher binding energy than the reference's. The initial-state part is from the level's depth in the ground state, and the screening part is positive where the hole is screened less well than in the reference. Satellites, vibrations and surfaces are left out.", "The level's depth is from the crystal's own cell, and the screening part from two runs of the supercell with the same settings, with the hole and without. There the hole's atom is a species of its own, and the others may have softer PAW files.", "The reference was calculated at its measured structure.", "The remaining notes are on the crystal's structure and ground state.", "The gap in r²SCAN is typically 20 to 30% too narrow, by our tests."], "values": {"binding_energy_from_the_valence_band_top_eV": 528.33, "binding_energy_shift_eV": -1.67, "initial_state_part_eV": -4.25, "screening_part_eV": 2.59, "binding_energy_from_the_valence_band_top_by_site_eV": {"O1": 528.26, "O2": 528.35}, "binding_energy_shift_by_site_eV": {"O1": -1.74, "O2": -1.65}, "initial_state_part_by_site_eV": {"O1": -4.27, "O2": -4.25}, "screening_part_by_site_eV": {"O1": 2.53, "O2": 2.6}, "counted_from": "the valence band's top", "reference_counted_from": "the Fermi level"}, "structure": {"cell": {"a": 5.203, "c": 8.895}, "sites": [["Ba", "2b", 0, 0, 0.25], ["Al", "4f", "1/3", "2/3", 0.0541], ["O", "2c", "1/3", "2/3", 0.25], ["O", "6g", 0.6463, 0, 0]], "relaxed_in": "r²SCAN", "starting_structure": "a calculated one from the Materials Project"}, "ground_state": {"method": "r²SCAN", "program": "our DFT code", "energy_above_hull_meV_per_atom": 0, "magnetic_order": "none"}, "run_times": {"this_property": ["Our DFT code, r²SCAN DFPT permittivity and Born charges with their ground state (14 atoms, 75 k-points, 75-point k-mesh for the density and further k-points of its own for the field's response): 8 s on 16 vCPUs (AMD EPYC).", "pydefect, image-charge correction: 3 s on 4 vCPUs (Intel Xeon).", "Its runs, timed or not, include those on its reference."]}}